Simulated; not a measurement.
{"formula": "Ba2Cu2ThTe5", "space_group": "C2/m", "property": "orbital make-up of the electronic states", "method": {"name": "r²SCAN+rVV10, with Löwdin's projections of the states", "program": "our DFT code", "known_error": "In our tests on 61 crystals, our DFT code and VASP agreed within 0.05 eV on a centre and 1 point on a share nine times in ten, but another choice of orbitals often changes a share by 10 to 60% of itself, and typically moves a centre by 0.1 eV, or by 0.3 for an early metal's d and 0.7 for a metal's p."}, "notes": ["Our DFT code projects the states on free atoms' orbitals, made orthogonal by Löwdin's method, and our own script averages over energy, so counts and shares are approximate.", "A shell's centre is the mean energy of the middle 80% of its filled states, over all its element's atoms, and its marks are the means around their 10% and 90% points. Its count includes its share of the bonds, so a formally empty shell has one too.", "Energies are from the valence-band top, and states are counted down to −12 eV, or −17 for Ba 5p, Th 6d, Te 5s and Te 5p. A shell may have gaps between its marks, so its centre is a mean and needn't be a level. Weight in a distant band can pull a mark far out, and the centre too.", "The shares of the highest filled and the lowest empty state are means over any states that are degenerate with them. Those within 0.3 eV can differ, since a flatter band nearby can outweigh that state.", "In reality the 5f states of Th are much changed by spin–orbit coupling and by correlation, which are left out, so their figures are only a rough guide.", "The rest of the states lies in shells that aren't named, such as most elements' outer s, or in no orbital, as between the atoms. Most metals' empty p shells aren't projected on, so their neighbours' counts and shares take in part of that weight.", "The empty d shell of Ba is projected on for the shares, and not for the counts.", "The d shells of Ba and Th are wide enough to take in part of the neighbours' states, so their weight in the filled states can be too high.", "The f shell of Th is empty in the free atom, so its count is mixed in from other states, and its weight in the filled states depends much on the projection.", "r²SCAN puts the empty f levels of Th too low, so their share of the lowest empty states can be too high.", "These states are calculated without spin–orbit coupling, which would split Ba 5p, Te 5p, Th 5f and Th 6d.", "The remaining notes are on the crystal's structure and ground state.", "r²SCAN+rVV10 puts Cu's and Ag's filled d levels too high, so such a compound's gap is typically 0.6 to 1.1 eV too narrow, and can close.", "With spin–orbit coupling a gap in r²SCAN+rVV10 is usually too narrow, so it needn't be nearer the real one than the gap without."], "structure": {"cell": {"a": 15.006, "b": 4.496, "c": 10.364, "beta": 115.52}, "sites": [["Ba", "4i", 0.1752, 0, 0.6955], ["Cu", "4i", 0.4508, 0, 0.7168], ["Th", "2a", 0, 0, 0], ["Te", "2d", 0, 0.5, 0.5], ["Te", "4i", 0.1501, 0, 0.3196], ["Te", "4i", 0.3764, 0, 0.0636]], "relaxed_in": "r²SCAN+rVV10", "starting_structure": "a calculated one, made by putting other elements into a structure from the Materials Project or the Crystallography Open Database and relaxing it with the learned potential PET-OMat"}, "values": {"filled_shells": {"Ba 5p": {"electrons_per_atom": 6.0, "centre_eV": -13.55, "lower_mark_eV": -13.7, "upper_mark_eV": -12.9}, "Cu 3d": {"electrons_per_atom": 9.8, "centre_eV": -2.27, "lower_mark_eV": -3.3, "upper_mark_eV": -1.1}, "Th 6d": {"electrons_per_atom": 2.6, "centre_eV": null, "lower_mark_eV": null, "upper_mark_eV": -1.2}, "Th 5f": {"electrons_per_atom": 0.6, "centre_eV": -1.67, "lower_mark_eV": -4.4, "upper_mark_eV": -0.5}, "Te 5s": {"electrons_per_atom": 1.8, "centre_eV": -10.92, "lower_mark_eV": -11.7, "upper_mark_eV": -9.0}, "Te 5p": {"electrons_per_atom": 4.9, "centre_eV": -2.55, "lower_mark_eV": -4.2, "upper_mark_eV": -0.8}}, "shares_within_0.3_eV_of_the_valence_band_top_percent": {"Te 5p": 61, "Cu 3d": 23, "Ba 5d": 5, "Th 5f": 4, "Th 6d": 3, "Te 5s": 1, "the rest": 3}, "shares_within_0.3_eV_of_the_conduction_band_bottom_percent": {"Th 6d": 56, "Ba 5d": 17, "Te 5p": 11, "Cu 3d": 4, "Th 5f": 3, "Te 5s": 1, "the rest": 8}, "shares_of_the_highest_filled_state_percent": {"Te 5p": 66, "Cu 3d": 22, "Th 5f": 6, "Ba 5d": 2, "Te 5s": 1, "the rest": 3}, "shares_of_the_lowest_empty_state_percent": {"Th 6d": 57, "Ba 5d": 24, "Te 5p": 7, "Cu 3d": 3, "Te 5s": 1, "the rest": 8}}, "ground_state": {"method": "r²SCAN+rVV10", "program": "our DFT code", "energy_above_hull_meV_per_atom": 0, "magnetic_order": "none"}, "notes_on_the_results": {"notes": ["Part of Th 6d lies far down, among the s bands, which pull its lower mark down to −9.8 eV, and can pull its centre too, which comes out at −3.47 eV, so neither is given as a value.", "The highest energy at which Ba 5p holds most of the states is −13.35 eV, and the next band begins 1.40 eV above that."]}, "run_times": {"this_property": ["Our DFT code, r²SCAN+rVV10 single point with density of states, 2 runs (10 atoms, 7×7×7 k-mesh, 14×14×14 k-mesh for the density of states): 2.6 to 3.7 min each on 16 vCPUs (Intel Xeon).", "Of these, the runs added for the analysis of the shells (methods run: r²SCAN+rVV10) used 59 vCPU-minutes.", "Of these, the runs added for the analysis of the band edges (methods run: r²SCAN+rVV10) used 42 vCPU-minutes.", "A calculation may also rest on runs that weren't added for it."]}}